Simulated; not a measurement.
{"formula": "C14H8Cl2", "space_group": "P-1", "property": "electric field gradients and quadrupole couplings", "method": {"name": "r²SCAN+rVV10", "program": "dft", "known_error": "In our tests on 74 crystals, 83 quadrupole couplings of various elements lay typically 10% from the measured ones, and within 25% four times in five, though small ones can be far off."}, "notes": ["The gradients are for atoms at rest. Vzz is the tensor's principal value of largest size. A coupling is the size of eQVzz/h, for the isotope's tabulated quadrupole moment Q (Stone, IAEA, INDC(NDS)-0833, 2021). A site's number counts its element's sites in the structure's order.", "Our tests had no ²H. Where water or a CH₃, NH₃ or NH₄ group turns, a measured coupling is an average, and can be far smaller."], "caution": "Some of these results are doubtful; see the notes after them.", "values": {"sites": {"C1": {"Vzz_1e21_V_per_m2": 3.28, "asymmetry": 0.95}, "C2": {"Vzz_1e21_V_per_m2": 2.75, "asymmetry": 0.4}, "C3": {"Vzz_1e21_V_per_m2": 3.02, "asymmetry": 0.2}, "C4": {"Vzz_1e21_V_per_m2": 2.96, "asymmetry": 0.22}, "C5": {"Vzz_1e21_V_per_m2": 2.2, "asymmetry": 0.34}, "C6": {"Vzz_1e21_V_per_m2": 2.23, "asymmetry": 0.33}, "C7": {"Vzz_1e21_V_per_m2": 2.77, "asymmetry": 0.4}, "C8": {"Vzz_1e21_V_per_m2": 2.21, "asymmetry": 0.31}, "C9": {"Vzz_1e21_V_per_m2": 2.86, "asymmetry": 0.39}, "C10": {"Vzz_1e21_V_per_m2": 2.81, "asymmetry": 0.39}, "C11": {"Vzz_1e21_V_per_m2": 3.19, "asymmetry": 0.98}, "C12": {"Vzz_1e21_V_per_m2": 3.05, "asymmetry": 0.19}, "C13": {"Vzz_1e21_V_per_m2": 2.19, "asymmetry": 0.33}, "C14": {"Vzz_1e21_V_per_m2": 3.01, "asymmetry": 0.22}, "H1": {"Vzz_1e21_V_per_m2": 2.89, "asymmetry": 0.07, "isotope": "2H", "quadrupole_coupling_size_MHz": 0.199, "highest_NQR_line_MHz": 0.153}, "H2": {"Vzz_1e21_V_per_m2": 2.88, "asymmetry": 0.07, "isotope": "2H", "quadrupole_coupling_size_MHz": 0.199, "highest_NQR_line_MHz": 0.152}, "H3": {"Vzz_1e21_V_per_m2": 2.87, "asymmetry": 0.07, "isotope": "2H", "quadrupole_coupling_size_MHz": 0.198, "highest_NQR_line_MHz": 0.152}, "H4": {"Vzz_1e21_V_per_m2": 2.88, "asymmetry": 0.06, "isotope": "2H", "quadrupole_coupling_size_MHz": 0.199, "highest_NQR_line_MHz": 0.152}, "H5": {"Vzz_1e21_V_per_m2": 2.88, "asymmetry": 0.06, "isotope": "2H", "quadrupole_coupling_size_MHz": 0.199, "highest_NQR_line_MHz": 0.153}, "H6": {"Vzz_1e21_V_per_m2": 2.88, "asymmetry": 0.07, "isotope": "2H", "quadrupole_coupling_size_MHz": 0.199, "highest_NQR_line_MHz": 0.153}, "H7": {"Vzz_1e21_V_per_m2": 2.9, "asymmetry": 0.06, "isotope": "2H", "quadrupole_coupling_size_MHz": 0.201, "highest_NQR_line_MHz": 0.154}, "H8": {"Vzz_1e21_V_per_m2": 2.86, "asymmetry": 0.05, "isotope": "2H", "quadrupole_coupling_size_MHz": 0.198, "highest_NQR_line_MHz": 0.151}, "Cl1": {"Vzz_1e21_V_per_m2": 34.6, "asymmetry": 0.16, "Vzz_axis": "towards a neighbouring C", "isotope": "35Cl", "quadrupole_coupling_size_MHz": 68.4, "highest_NQR_line_MHz": 34.4}, "Cl2": {"Vzz_1e21_V_per_m2": 34.6, "asymmetry": 0.15, "Vzz_axis": "towards a neighbouring C", "isotope": "35Cl", "quadrupole_coupling_size_MHz": 68.4, "highest_NQR_line_MHz": 34.3}}}, "structure": {"cell": {"a": 3.78, "b": 8.586, "c": 16.255, "alpha": 105.49, "beta": 90.56, "gamma": 100.13}, "sites": [["C", "2i", 0.0341, 0.3473, 0.4473], ["C", "2i", 0.034, 0.7186, 0.0236], ["C", "2i", 0.047, 0.2907, 0.8959], ["C", "2i", 0.0987, 0.8393, 0.1762], ["C", "2i", 0.125, 0.646, 0.4747], ["C", "2i", 0.1609, 0.4875, 0.4201], ["C", "2i", 0.2527, 0.7879, 0.4468], ["C", "2i", 0.2664, 0.8578, 0.0103], ["C", "2i", 0.3225, 0.4806, 0.3411], ["C", "2i", 0.3241, 0.9753, 0.1665], ["C", "2i", 0.3569, 0.872, 0.929], ["C", "2i", 0.4054, 0.7755, 0.3701], ["C", "2i", 0.4155, 0.9904, 0.084], ["C", "2i", 0.4389, 0.6201, 0.3164], ["H", "2i", 0.03, 0.8309, 0.2396], ["H", "2i", 0.0816, 0.3802, 0.0316], ["H", "2i", 0.2276, 0.3977, 0.8876], ["H", "2i", 0.2254, 0.907, 0.4875], ["H", "2i", 0.353, 0.3622, 0.3003], ["H", "2i", 0.4372, 0.0742, 0.2218], ["H", "2i", 0.4401, 0.389, 0.7446], ["H", "2i", 0.5032, 0.8859, 0.3506], ["Cl", "2i", 0.076, 0.1565, 0.3811], ["Cl", "2i", 0.1768, 0.7122, 0.8403]], "relaxed_in": "r²SCAN+rVV10", "starting_structure": "a measured one from the Crystallography Open Database"}, "ground_state": {"method": "r²SCAN+rVV10", "program": "dft", "energy_above_hull_meV_per_atom": 172, "magnetic_order": "none"}, "notes_on_the_results": {"notes": ["By Löwdin's projections, Cl1's p orbital along the axis of Vzz holds 1.28 electrons, and the two across it 1.93 each on average; Cl2's p orbital along the axis of Vzz holds 1.28 electrons, and the two across it 1.93 each on average. These counts move charge from anions to cations, so they compare only between sites with like neighbours, and to about 0.03 electron. In our tests such counts followed large changes of a gradient, but not always those of about 10%.", "Where the asymmetry is near 1, Vzz's sign and axis say little.", "The remaining notes are on the crystal's structure and ground state.", "Its volume ends 6% smaller than in the measured structure from which it began. The calculation leaves out thermal and zero-point expansion.", "In our tests on crystals of molecules, so narrow a gap in r²SCAN+rVV10 was typically 25 to 40% narrower than HSE06's, which may itself be too narrow."]}, "run_times": {"this_property": ["r²SCAN+rVV10 single point with electric field gradients (48 atoms, 80 k-points): 15 s on 16 vCPUs (AMD EPYC).", "r²SCAN+rVV10 single point (48 atoms, 80 k-points): 24 s on 16 vCPUs (AMD EPYC).", "Together these used 10 vCPU-minutes."]}}